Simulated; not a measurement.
{"title": "Selective deposition: binding and first reactions of SiMe₂(C₂H₄CF₃)(NMe₂) [(dimethylamino)dimethyl(3,3,3-trifluoropropyl)silane] on amorphous Si₃N₄ with 4.3 NH₂ and 4.3 NH per nm²", "notation": "A star marks what is bound to the surface. Me is methyl, C₂H₄CF₃ is 3,3,3-trifluoropropyl and NMe₂ is dimethylamido.", "series": [{"series": "Selective deposition: SiMe₂(C₂H₄CF₃)(NMe₂) [(dimethylamino)dimethyl(3,3,3-trifluoropropyl)silane] on each surface", "what_changes": "the surface"}, {"series": "Selective deposition: each inhibitor on amorphous Si₃N₄ with 4.3 NH₂ and 4.3 NH per nm²", "what_changes": "the inhibitor"}], "method": {"slab": "The slab was cut from a glass that learned NEP potentials quenched from the melt, and that r²SCAN+rVV10 relaxed to zero stress. Its lower part is held, and the cut bonds there are capped with H. The learned PET-MAD-S 1.6 annealed both the glass and the slab's top, and r²SCAN+rVV10 then chose among several forms. For this record DFT relaxed all but the 39 held atoms of the slab's 105 (Si₃₁N₄₆H₂₈), in a periodic cell of 10.73 by 10.87 Å at 87° (1.16 nm²) that is 32.5 Å high.", "dft": "Plane-wave PAW DFT, with a cutoff of 570 eV (around which the plane waves fade out), the Γ point alone, Gaussian smearing of 0.01 eV and a dipole correction. Each gas is one molecule in a box, at the same cutoff. Structures were converged on r²SCAN+rVV10's own forces, to 0.03 eV/Å unless a doubt says otherwise, by our optimiser, in which a learned potential only chooses the next point. Each energy is then a single point with a search for lower electronic states, magnetic ones included. The values in HSE06-D3(BJ), optB88-vdW, rev-vdW-DF2 and ωB97M-V are such single points on r²SCAN+rVV10's structures, and not those methods' own minima or saddles.", "search_for_poses": "Poses of the whole molecule were proposed by the learned potential PET-MAD-S 1.6.0 and another learned potential, from 240 starts and by brief heating. DFT relaxed 7 of the lowest. The bound state is the lowest that stayed whole, of those and of the reactions' own starts, and a lower one may exist.", "search_for_reactions": "The sorts of reaction were chosen by rule, from the molecule's groups and the face's sites. Each was searched with the potential PET-MAD (PET-MAD-S 1.6, learned from r²SCAN without spin), with D3(BJ) added, from many docked starts at a few sites of each kind and from the lowest poses, by climbing from half-made bonds and by driving them. A second search with a learned potential proposed further paths. DFT followed the likeliest paths of the likeliest sorts, going by their tops and by how firmly their products are held. A product is its own path's, and a lower one may lie at another site. A saddle has a negative curvature in DFT, and was followed down on both sides. No barrier was searched for between the gas, the bound state and a path's own start. A lower path, or another reaction altogether, may exist.", "warnings": "The optimiser's points go through the program's interface for dynamics, which can warn of a trajectory's energy whenever the search jumps to an unrelated structure. A real change of electronic state at a given structure shows against its single point, and is then listed as a doubt.", "states": "All of these are r²SCAN+rVV10's, unless a key names another method. An atom's number is its place in the cell, and a bonded neighbour is any atom within about 1.3 times the sum of the covalent radii, which at a saddle can be a mere contact. Energies count from the surface before the step, with any arriving gas far away. An imaginary wavenumber is from DFT's curvature along a direction that the optimiser's model gave, so its size is a lower limit. A slab's gap and edges are those of the whole thin slab at its k-points, surface states and underside included, so they aren't the material's own. Where a molecule has no bound empty level, its LUMO is a state of its box. The dipole is the whole cell's, and is positive where its positive end is on top. Lists of vibrations hold the other atoms still, and so can give a smaller imaginary one. Positions are those of the molecule and the atoms that hold it, with the vacuum along +z."}, "known_errors": ["This method's transition states missed our check against measurements: r²SCAN+rVV10 put 18 of 19, mostly of small molecules on silicon and metals, lower against the gas than experiments do, and was off by 0.38 eV on average (76% of their mean size, or 3.7 decades in a rate at 250 °C), and rev-vdW-DF2 by 0.30 eV (59%). A second check judged r²SCAN+rVV10's mean errors by pass marks that we fixed beforehand. Its measurements are mostly of small molecules, and its desorptions mostly of weakly bound ones, near 200 K. The 55 free-energy barriers to desorption from metals were 22% off, mostly too high, which passes, but is no better than guessing one value for all (rev-vdW-DF2 was 30% off, mostly too low, and misses). Without Au and Ag r²SCAN+rVV10's error is 32%, which would miss. The 31 on bare oxides and graphite were 18% off, which passes (rev-vdW-DF2 was 29% off, and misses). The 20 prefactors of desorption were 1.5 decades off, mostly too high, which only just passes, but is no better than guessing one value for all. The 16 free-energy barriers to a first reaction on metals were 26% off, mostly too low, which misses (rev-vdW-DF2 was 26% off, mostly too low, and misses). The 14 free-energy barriers to a layer's decomposition on metals were 51% off, mostly too high, which misses, and is no better than guessing one value for all (rev-vdW-DF2 was 50% off, and misses). The worst was four times too high, in a perfect layer that left its fragments no free site, and 3 more layers gave no value. The 10 chances that a precursor reacts at a collision were 4.2 decades off, too high in 8, which misses, and is no better than guessing one value for all (rev-vdW-DF2 was 4.0 decades off, too high in 8, and misses). About half of those references are our estimates from the dose that saturates a face, whereas the calculation is for its best site. The 12 chances that H₂ or CH₄ reacts at a collision with a metal were 1.6 decades off, too high in 12, which passes (rev-vdW-DF2 was 1.0 decades off, too high in 10, and passes). The 43 full layers' densities were 27% off, which misses. On metals the outcome was right for 42 of 43 molecules that react on heating, and 18 of 27 that leave whole, which misses. Another 5 of its slowest cases hadn't ended. No rate was checked for a precursor of Mo, Ru or Hf, on a native oxide, or for any precursor on a layer.", "In r²SCAN+rVV10, 39 bound states moved by 0.02 eV on average (1% of the binding), and by 0.2 eV at most. The tops of 34 fastest reactions moved by 0.11 eV (11% of the barrier): four were lower by 0.1 to 0.5 eV, and three were higher, the worst by 0.8 and 1.2 eV. Once a slower reaction's top fell by 0.5 eV, which made it the fastest. Both searches share their potentials and their rules for sites, so they can miss the same path.", "Outside the rates, energies are electronic ones, extrapolated to no smearing, with no zero-point, thermal or entropy terms and no spin–orbit coupling. They hold for this slab and coverage, and the slab's size wasn't varied for this case.", "The face is one ideal slab, without steps, defects or impurities other than any that its description names, and it carries one such molecule in each cell.", "These are calculated steps on ideal slabs, and no forecast of whether or where a film grows, even where the methods agree. A rule that we built on such steps called 22 of 50 published cases of selective deposition rightly (44%), where always saying “no selectivity” gets 25.", "The Si₃N₄ slab isn't in its lowest form. The values here count from the slab as it was prepared, unless they say otherwise."], "doubts": ["This is one patch of 1.2 nm² of one glass, whose sites differ from each other and from other patches'. Its top has tetrahedra that share an edge, which may be unusually reactive."], "binding": {"value": {"quantity": "adsorption energy, which is negative where it binds. With its sign turned it's the barrier to desorption, if none lies in the way of adsorption", "eV": {"r²SCAN+rVV10": -0.9, "HSE06-D3(BJ)": -0.9, "optB88-vdW": -1.06, "rev-vdW-DF2": -0.76, "ωB97M-V": -0.96}, "agreement": "The slab's 5 methods with dispersion agree on the sign, and span 0.30 eV, or 33% of r²SCAN+rVV10's value."}, "relaxed_poses_above_the_lowest_in_r²SCAN+rVV10_eV": "0.00, 0.00, 0.06, 0.06, 0.10, 0.14, 0.17. These are the relaxations' own energies, before any search for a lower magnetic state.", "held_by": "1 hydrogen bond between its N and the face's H and 1 hydrogen bond between its F and the face's H", "shortest_distances_Å": {"its N to the face's H": 2.18, "its F to the face's H": 2.12}, "states": {"the surface alone": {"bonded_neighbours_Å": {"H90": "N72 1.01", "H101": "N100 1.01"}, "bader_charges_e": {"H90": 0.37, "H101": 0.38}, "gap_eV": {"r²SCAN+rVV10": 3.77, "HSE06-D3(BJ)": 4.4}, "band_edges_from_the_vacuum_eV": {"r²SCAN+rVV10": {"highest_filled": -4.53, "lowest_empty": -0.76}, "HSE06-D3(BJ)": {"highest_filled": -5.15, "lowest_empty": -0.75}}, "dipole_e_Å": 0.48}, "the free molecule": {"bonded_neighbours_Å": {"Si106": "N126 1.73, C111 1.87, C107 1.87, C120 1.88", "F115": "C116 1.35", "N126": "C127 1.45, C125 1.45, Si106 1.73"}, "bader_charges_e": {"Si106": 3.01, "F115": -0.68, "N126": -1.52}, "homo_lumo_gap_eV": {"r²SCAN+rVV10": 4.96, "HSE06-D3(BJ)": 5.33}}, "the bound molecule": {"bonded_neighbours_Å": {"H90": "N72 1.01", "H101": "N100 1.01", "Si106": "N126 1.74, C111 1.87, C107 1.87, C120 1.88", "F115": "C116 1.36", "N126": "C125 1.45, C127 1.45, Si106 1.74"}, "bader_charges_e": {"H90": 0.41, "H101": 0.4, "Si106": 3.01, "F115": -0.69, "N126": -1.51, "sum over the atoms from the gas": -0.03}, "gap_eV": {"r²SCAN+rVV10": 3.72, "HSE06-D3(BJ)": 4.25}, "dipole_e_Å": 0.58}}, "vibrations": {"method": "r²SCAN+rVV10, harmonic, with imaginary wavenumbers written as negative", "moving_atoms": "C7H18F3NSi", "zero_point_energy_less_the_reactants_eV": 0.04, "wavenumbers_per_cm": [3456, 3351, 3102, 3096, 3093, 3093, 3092, 3088, 3087, 3052, 3034, 3012, 3009, 3008, 3003, 2980, 2936, 2931, 1515, 1493, 1479, 1469, 1468, 1459, 1456, 1453, 1449, 1447, 1442, 1430, 1378, 1329, 1294, 1277, 1267, 1255, 1213, 1207, 1180, 1166, 1164, 1117, 1088, 1078, 1044, 1038, 1031, 991, 898, 852, 845, 825, 787, 747, 710, 695, 683, 656, 650, 631, 596, 587, 545, 531, 399, 376, 366, 358, 334, 275, 255, 250, 217, 211, 203, 174, 162, 156, 143, 138, 96, 92, 88, 80, 56, 52, 44, 36, 25, 21]}, "positions_Å": "N72 0.86 8.83 13.86; H90 0.91 8.24 14.68; N100 7.06 7.66 14.04; H101 6.44 6.90 14.27; Si106 1.63 8.10 17.67; C107 1.25 8.04 19.50; H108 0.46 8.75 19.76; H109 2.13 8.29 20.10; H110 0.91 7.05 19.81; C111 2.26 9.79 17.20; H112 2.31 9.93 16.12; H113 1.62 10.59 17.60; H114 3.26 9.94 17.61; F115 4.77 5.59 14.32; C116 4.42 5.66 15.63; F117 3.93 4.44 15.96; F118 5.57 5.81 16.32; C119 3.45 6.77 15.88; C120 2.95 6.81 17.32; H121 3.95 7.70 15.60; H122 2.64 6.61 15.16; H123 2.57 5.82 17.60; H124 3.79 7.01 18.00; C125 -0.33 6.41 16.63; N126 0.24 7.74 16.69; C127 -0.80 8.76 16.55; H128 -0.85 6.25 15.68; H129 0.46 5.65 16.70; H130 -1.06 6.22 17.44; H131 -0.37 9.76 16.63; H132 -1.59 8.65 17.31; H133 -1.26 8.70 15.56"}, "reactions": [{"sort": "exchange of its NMe₂ with the face's N–H", "equation": "N–H* + SiMe₂(C₂H₄CF₃)(NMe₂) → N–SiMe₂(C₂H₄CF₃)* + HNMe₂", "reacting_bonds": {"where_the_path's_search_began": "at an NH₂ bonded to one Si, with that group's own hydrogen", "bonds_to_form": ["H102–N126", "Si106–N100"], "bonds_to_break": ["N100–H102"], "bonds_free_to_break_or_stay": ["Si106–N126"]}, "outcome": "Two saddles were found on the path.", "values": [{"quantity": "barrier, from the bound molecule to the highest saddle", "eV": {"r²SCAN+rVV10": 1.38, "HSE06-D3(BJ)": 1.36, "optB88-vdW": 1.36, "rev-vdW-DF2": 1.31, "ωB97M-V": 1.4}, "agreement": "The slab's 5 methods with dispersion span 0.09 eV, or 7% of r²SCAN+rVV10's value."}, {"quantity": "energy of the highest saddle, from the reactants apart", "eV": {"r²SCAN+rVV10": 0.49, "HSE06-D3(BJ)": 0.46, "optB88-vdW": 0.3, "rev-vdW-DF2": 0.55, "ωB97M-V": 0.44}, "agreement": "The slab's 5 methods with dispersion agree on the sign, and span 0.25 eV, or 51% of r²SCAN+rVV10's value."}, {"quantity": "reaction energy with all the products on the surface, from the reactants apart", "eV": {"r²SCAN+rVV10": -1.01, "HSE06-D3(BJ)": -1.16, "optB88-vdW": -1.15, "rev-vdW-DF2": -0.85, "ωB97M-V": -1.1}, "agreement": "The slab's 5 methods with dispersion agree on the sign, and span 0.31 eV, or 31% of r²SCAN+rVV10's value."}, {"quantity": "reaction energy with the by-product in the gas, from the reactants apart", "eV": {"r²SCAN+rVV10": -0.58, "HSE06-D3(BJ)": -0.67, "optB88-vdW": -0.68, "rev-vdW-DF2": -0.49, "ωB97M-V": -0.64}, "agreement": "The slab's 5 methods with dispersion agree on the sign, and span 0.19 eV, or 33% of r²SCAN+rVV10's value."}, {"quantity": "desorption energy of the by-product, which includes the surface's relaxation afterwards, with no barrier searched for", "eV": {"r²SCAN+rVV10": 0.44, "HSE06-D3(BJ)": 0.49, "optB88-vdW": 0.47, "rev-vdW-DF2": 0.36, "ωB97M-V": 0.46}, "agreement": "The slab's 5 methods with dispersion agree on the sign, and span 0.13 eV, or 30% of r²SCAN+rVV10's value."}], "notes": ["Where two minima follow each other on the path, the saddle between them wasn't located. They can differ in conformation or in bonding."], "states": [{"state": "the path's start", "is": "a minimum", "energy_eV": -0.83, "lengths_Å": {"H102–N126": 2.2, "Si106–N100": 4.17, "N100–H102": 1.02, "Si106–N126": 1.75}, "bonded_neighbours_Å": {"N100": "H101 1.01, H102 1.02, Si64 1.71", "H102": "N100 1.02", "Si106": "N126 1.75, C107 1.87, C111 1.87, C120 1.88", "N126": "C125 1.46, C127 1.46, Si106 1.75"}, "bader_charges_e": {"N100": -1.6, "H102": 0.42, "Si106": 3.0, "N126": -1.5, "sum over the atoms from the gas": -0.02}, "gap_eV": {"r²SCAN+rVV10": 3.89, "HSE06-D3(BJ)": 4.58}, "dipole_e_Å": 0.3}, {"state": "saddle 1", "is": "a saddle", "energy_eV": 0.49, "lengths_Å": {"H102–N126": 1.06, "Si106–N100": 2.52, "N100–H102": 1.76, "Si106–N126": 1.87}, "angles_deg": {"N100–H102–N126": 131, "Si106–N126–H102": 96, "H102–N100–Si106": 60, "N126–Si106–N100": 70}, "imaginary_wavenumber_per_cm": 148, "bonded_neighbours_Å": {"N100": "H101 1.02, Si64 1.68", "H102": "N126 1.06", "Si106": "C111 1.86, C120 1.89, C107 1.90, N126 1.87", "N126": "H102 1.06, C125 1.48, C127 1.48, Si106 1.87"}, "bader_charges_e": {"N100": -1.78, "H102": 0.51, "Si106": 2.95, "N126": -1.38}, "gap_eV": {"r²SCAN+rVV10": 3.65, "HSE06-D3(BJ)": 4.26}, "dipole_e_Å": 0.46}, {"state": "intermediate 1", "is": "a minimum", "energy_eV": 0.17, "lengths_Å": {"H102–N126": 1.04, "Si106–N100": 1.92, "N100–H102": 2.29, "Si106–N126": 1.97}}, {"state": "saddle 2", "is": "a saddle", "energy_eV": 0.21, "lengths_Å": {"H102–N126": 1.03, "Si106–N100": 1.86, "N100–H102": 2.28, "Si106–N126": 2.14}, "angles_deg": {"N100–H102–N126": 96, "Si106–N126–H102": 102, "H102–N100–Si106": 76, "N126–Si106–N100": 81}, "imaginary_wavenumber_per_cm": 66, "bonded_neighbours_Å": {"N100": "H101 1.02, Si64 1.71, Si106 1.86", "H102": "N126 1.03", "Si106": "N100 1.86, N126 2.14, C111 1.90, C120 1.92, C107 1.94", "N126": "H102 1.03, C125 1.47, C127 1.47, Si106 2.14"}, "bader_charges_e": {"N100": -1.91, "H102": 0.44, "Si106": 2.98, "N126": -1.2}, "gap_eV": {"r²SCAN+rVV10": 3.93, "HSE06-D3(BJ)": 4.71}, "dipole_e_Å": 0.01}, {"state": "intermediate 2", "is": "a minimum", "energy_eV": -1.01, "lengths_Å": {"H102–N126": 1.01, "Si106–N100": 1.74, "N100–H102": 3.37, "Si106–N126": 3.69}, "bonded_neighbours_Å": {"N100": "H101 1.02, Si64 1.72, Si106 1.74", "H102": "N126 1.01", "Si106": "N100 1.74, C111 1.87, C107 1.87, C120 1.88", "N126": "H102 1.01, C125 1.45, C127 1.45"}, "bader_charges_e": {"N100": -2.02, "H102": 0.35, "Si106": 3.02, "N126": -1.06}, "gap_eV": {"r²SCAN+rVV10": 4.0, "HSE06-D3(BJ)": 4.8}, "dipole_e_Å": 0.1}, {"state": "the path's end", "is": "a minimum", "energy_eV": -1.01, "lengths_Å": {"H102–N126": 1.02, "Si106–N100": 1.74, "N100–H102": 3.39, "Si106–N126": 3.72}, "bonded_neighbours_Å": {"N100": "H101 1.02, Si64 1.72, Si106 1.74", "H102": "N126 1.02", "Si106": "N100 1.74, C111 1.86, C107 1.87, C120 1.88", "N126": "H102 1.02, C125 1.45, C127 1.45"}, "bader_charges_e": {"N100": -2.02, "H102": 0.35, "Si106": 3.02, "N126": -1.06}, "gap_eV": {"r²SCAN+rVV10": 4.0, "HSE06-D3(BJ)": 4.81}, "dipole_e_Å": 0.09}, {"state": "the surface after the step", "is": "a minimum", "lengths_Å": {"Si106–N100": 1.73}, "bonded_neighbours_Å": {"N100": "H101 1.02, Si106 1.73, Si64 1.74", "Si106": "N100 1.73, C107 1.87, C111 1.87, C120 1.89"}, "bader_charges_e": {"N100": -1.98, "Si106": 3.02}, "gap_eV": {"r²SCAN+rVV10": 3.88, "HSE06-D3(BJ)": 4.58}, "band_edges_from_the_vacuum_eV": {"r²SCAN+rVV10": {"highest_filled": -4.88, "lowest_empty": -0.99}, "HSE06-D3(BJ)": {"highest_filled": -5.5, "lowest_empty": -0.93}}, "dipole_e_Å": 0.28}, {"state": "the leaving gas", "is": "a molecule of C₂H₇N", "lengths_Å": {"H102–N126": 1.01}, "bonded_neighbours_Å": {"H102": "N126 1.01", "N126": "H102 1.01, C127 1.45, C125 1.45"}, "bader_charges_e": {"H102": 0.34, "N126": -1.03}, "homo_lumo_gap_eV": {"r²SCAN+rVV10": 5.15, "HSE06-D3(BJ)": 5.6}}], "vibrations_at_its_top": {"method": "r²SCAN+rVV10, harmonic, with imaginary wavenumbers written as negative", "moving_atoms": "C7H19F3N3Si", "zero_point_energy_less_the_reactants_eV": 0.08, "wavenumbers_per_cm": [3489, 3428, 3151, 3134, 3128, 3110, 3108, 3093, 3092, 3074, 3073, 3064, 3032, 3032, 3021, 3021, 3005, 3003, 2720, 1580, 1511, 1501, 1488, 1476, 1473, 1470, 1461, 1457, 1451, 1449, 1439, 1425, 1363, 1321, 1275, 1263, 1258, 1256, 1217, 1210, 1204, 1139, 1135, 1095, 1087, 1054, 1044, 1039, 1010, 957, 908, 901, 856, 837, 821, 789, 767, 755, 741, 733, 717, 710, 670, 638, 631, 622, 564, 546, 530, 454, 442, 399, 386, 371, 365, 338, 308, 301, 290, 260, 245, 233, 221, 194, 192, 176, 156, 139, 120, 115, 113, 91, 66, 64, 58, 47, 31, 15, -158]}, "positions_Å": {"saddle 1": "Si64 7.88 7.50 12.65; N100 7.09 7.57 14.13; H101 6.52 6.73 14.22; H102 5.89 8.73 14.69; Si106 7.22 8.46 16.48; C107 6.93 9.18 18.22; H108 6.01 8.82 18.69; H109 6.92 10.27 18.25; H110 7.76 8.86 18.86; C111 8.70 9.44 15.92; H112 9.07 9.20 14.92; H113 8.49 10.51 15.98; H114 9.52 9.26 16.63; F115 8.93 4.67 18.43; C116 8.93 4.67 17.08; F117 10.12 4.14 16.70; F118 7.97 3.79 16.71; C119 8.72 6.04 16.51; C120 7.36 6.62 16.88; H121 9.55 6.65 16.89; H122 8.83 5.98 15.42; H123 6.58 6.05 16.37; H124 7.20 6.50 17.95; C125 4.43 8.25 16.04; N126 5.63 9.03 15.68; C127 5.36 10.48 15.77; H128 3.57 8.63 15.48; H129 4.58 7.20 15.77; H130 4.23 8.33 17.11; H131 6.23 11.03 15.41; H132 5.17 10.75 16.81; H133 4.50 10.72 15.15", "the surface after the step": "Si64 7.90 7.48 12.55; N100 6.89 7.39 13.97; H101 6.19 6.66 13.81; Si106 7.05 7.71 15.66; C107 5.36 7.47 16.41; H108 5.00 6.45 16.25; H109 4.63 8.14 15.96; H110 5.36 7.65 17.49; C111 7.67 9.45 15.92; H112 8.60 9.63 15.37; H113 6.93 10.19 15.60; H114 7.87 9.63 16.97; F115 10.57 6.18 18.25; C116 10.70 6.00 16.92; F117 11.98 6.34 16.61; F118 10.60 4.67 16.69; C119 9.71 6.80 16.12; C120 8.26 6.54 16.51; H121 9.98 7.85 16.27; H122 9.89 6.56 15.07; H123 7.99 5.50 16.28; H124 8.14 6.66 17.59"}}], "rates": {"about": "Rates are by transition-state theory, from each named method's energies on r²SCAN+rVV10's structures, with a value for each temperature. The spread is the range of the methods' logarithms. rev-vdW-DF2 and optB88-vdW are close kin, so their agreement shows little. Gases are ideal, with their translation, rigid rotation, symmetry number and spin. Calculated vibrations are r²SCAN+rVV10's harmonic ones, of the whole molecule and of the surface's light atoms that it engages. A small imaginary one counts as real, and any under 50 cm⁻¹ is raised to that. Every site is taken to cover 0.2 nm², to match the calculated one, to ignore its neighbours and to trap each molecule that strikes it while it's empty. Desorption follows from that by detailed balance. “At once” marks a constant over kT/h, about 10¹³ s⁻¹, where this theory fails and no spread is given. A reaction's rate is how fast an unreacted site is converted for good, if that were its only reaction. A product can fall back until its by-product leaves, or until a further step uses it up, which is assumed to take a second. Only the time that a site spends unreacted is counted, so a rate can exceed that step's. The rate includes the wait for a molecule, so it can't exceed the collisions, and methods that all reach that limit may still differ on the barrier. Tunnelling, other conformers and a weakly bound molecule's free gliding are left out, so the spread isn't the whole error. These are single steps on an ideal face, and not rates of growth.", "celsius": [150, 250, 350, 450], "gas_pressure_Pa": 10, "log10_collisions_with_a_site_per_second": [4.3, 4.2, 4.2, 4.1], "the_whole_molecule": {"vibrations": "calculated", "entropy_of_adsorption_J_per_mol_K_at_250_C_and_1_bar": -206, "desorption": {"log10_prefactor_per_second_at_250_C": 18.8, "arrhenius_activation_energy_eV_at_250_C": {"r²SCAN+rVV10": 0.79, "rev-vdW-DF2": 0.65, "optB88-vdW": 0.95, "HSE06-D3(BJ)": 0.79, "ωB97M-V": 0.85}, "log10_rate_constant_per_second": {"r²SCAN+rVV10": [9.4, 11.2, 12.4, "at once"], "rev-vdW-DF2": [11.0, 12.5, "at once", "at once"], "optB88-vdW": [7.4, 9.6, 11.1, 12.1], "HSE06-D3(BJ)": [9.3, 11.1, 12.3, "at once"], "ωB97M-V": [8.6, 10.5, 11.8, 12.8], "spread": [3.6, 2.9, null, null]}}, "log10_share_of_sites_taken_if_it_did_not_react": {"r²SCAN+rVV10": [-5.1, -7.0, -8.2, -9.1], "rev-vdW-DF2": [-6.8, -8.3, -9.3, -10.1], "optB88-vdW": [-3.2, -5.4, -6.9, -8.0], "HSE06-D3(BJ)": [-5.0, -6.9, -8.2, -9.1], "ωB97M-V": [-4.3, -6.3, -7.7, -8.6], "spread": [3.6, 2.9, 2.4, 2.1]}}, "reactions": [{"equation": "N–H* + SiMe₂(C₂H₄CF₃)(NMe₂) → N–SiMe₂(C₂H₄CF₃)* + HNMe₂", "vibrations": "calculated", "over_its_transition_state_from_the_bound_molecule": {"log10_prefactor_per_second_at_250_C": 11.0, "arrhenius_activation_energy_eV_at_250_C": {"r²SCAN+rVV10": 1.39, "rev-vdW-DF2": 1.32, "optB88-vdW": 1.37, "HSE06-D3(BJ)": 1.37, "ωB97M-V": 1.41}, "log10_rate_constant_per_second": {"r²SCAN+rVV10": [-5.6, -2.4, -0.3, 1.3], "rev-vdW-DF2": [-4.7, -1.7, 0.3, 1.8], "optB88-vdW": [-5.3, -2.2, -0.1, 1.4], "HSE06-D3(BJ)": [-5.3, -2.2, 0.0, 1.5], "ωB97M-V": [-5.8, -2.6, -0.4, 1.2], "spread": [1.1, 0.9, 0.7, 0.6]}}, "log10_reverse_rate_constant_per_second": {"r²SCAN+rVV10": [-6.9, -3.5, -1.2, 0.4], "rev-vdW-DF2": [-5.7, -2.6, -0.4, 1.1], "optB88-vdW": [-6.4, -3.1, -0.8, 0.8], "HSE06-D3(BJ)": [-8.2, -4.6, -2.1, -0.3], "ωB97M-V": [-7.4, -3.9, -1.5, 0.2], "spread": [2.5, 2.0, 1.7, 1.4]}, "desorption_of_its_by_product": {"log10_prefactor_per_second_at_250_C": 16.1, "arrhenius_activation_energy_eV_at_250_C": {"r²SCAN+rVV10": 0.32, "optB88-vdW": 0.35, "HSE06-D3(BJ)": 0.37, "ωB97M-V": 0.34}, "log10_rate_constant_per_second": {"r²SCAN+rVV10": [12.2, 13.0, "at once", "at once"], "rev-vdW-DF2": ["at once", "at once", "at once", "at once"], "optB88-vdW": [11.8, 12.6, "at once", "at once"], "HSE06-D3(BJ)": [11.6, 12.5, 13.1, "at once"], "ωB97M-V": [12.0, 12.8, "at once", "at once"]}}, "log10_chance_that_a_colliding_molecule_reacts_before_it_leaves": {"r²SCAN+rVV10": [-15.0, -13.6, -12.7, -11.9], "rev-vdW-DF2": [-15.7, -14.2, -13.2, -12.4], "optB88-vdW": [-12.8, -11.8, -11.2, -10.7], "HSE06-D3(BJ)": [-14.6, -13.3, -12.4, -11.7], "ωB97M-V": [-14.4, -13.1, -12.3, -11.6], "spread": [2.9, 2.4, 2.0, 1.7]}, "log10_rate_per_site_per_second": {"r²SCAN+rVV10": [-10.7, -9.4, -8.5, -7.8], "rev-vdW-DF2": [-11.5, -10.0, -9.0, -8.3], "optB88-vdW": [-8.5, -7.6, -7.0, -6.5], "HSE06-D3(BJ)": [-10.3, -9.1, -8.2, -7.6], "ωB97M-V": [-10.1, -8.9, -8.1, -7.5], "spread": [3.0, 2.4, 2.0, 1.8]}}]}, "run_times": ["placing of the adsorbate's starts, by geometry alone: 5 s on 4 vCPUs (Intel Xeon).", "relaxations with a learned potential, and not DFT, 2 runs (133 atoms): 1 to 52 s each on one shared H100.", "anneals by molecular dynamics, and relaxations with a learned potential, and not DFT, 2 runs (123 to 133 atoms): 32 to 49 s each on one shared H100.", "search for poses with the learned potential PET-MAD-S 1.6.0 and D3 (133 atoms): 1,490 s on 16 vCPUs (Intel Xeon).", "r²SCAN+rVV10 relaxation, with the learned potential PET-MAD choosing the steps, 12 runs (105 to 133 atoms): 36 to 234 s each on 16 vCPUs (AMD EPYC, Intel Xeon).", "r²SCAN+rVV10 single point, with a search for lower electronic states, 13 runs (105 to 133 atoms): 39 to 210 s each on 16 vCPUs (AMD EPYC, Intel Xeon).", "r²SCAN+rVV10 relaxation of a molecule in the DFT code, with the learned potential PET-MAD choosing the steps (28 atoms): 38 s on 16 vCPUs (AMD EPYC).", "r²SCAN+rVV10 single point of a molecule in the DFT code, with a search for lower electronic states (28 atoms): 46 s on 16 vCPUs (AMD EPYC).", "search for the step's paths with the learned potential PET-MAD and D3(BJ) (133 atoms): 5,069 s on 16 vCPUs (Intel Xeon).", "first guesses at the step's saddles with the learned potential PET-MAD and D3(BJ) (133 atoms): 406 s on 16 vCPUs (Intel Xeon).", "searches for saddles and their ends with a learned potential, and not DFT, 3 runs (133 atoms): 40 to 388 s each on one shared H100.", "turning groups about their bonds, with no energies: 4 s on 4 vCPUs (Intel Xeon).", "checks of the proposed structures with the learned potential PET-MAD and D3(BJ) (133 atoms): 351 s on 8 vCPUs (AMD EPYC).", "r²SCAN+rVV10 search for saddles and their ends in the DFT code, with the learned potential PET-MAD choosing the steps (133 atoms): 1,099 s on 32 vCPUs (Intel Xeon).", "r²SCAN+rVV10 search for saddles and their ends in the DFT code, with the learned potential PET-MAD choosing the steps (133 atoms): 1,418 s on 16 vCPUs (Intel Xeon).", "r²SCAN+rVV10 relaxation of a molecule in the DFT code, with the learned potential PET-MAD choosing the steps (10 atoms): 45 s on 8 vCPUs (Intel Xeon).", "r²SCAN+rVV10 single point of a molecule in the DFT code, with a search for lower electronic states (10 atoms): 48 s on 8 vCPUs (Intel Xeon).", "rev-vdW-DF2 single point of a molecule in the DFT code, with a search for lower electronic states (28 atoms): 48 s on 16 vCPUs (Intel Xeon).", "optB88-vdW single point of a molecule in the DFT code, with a search for lower electronic states (28 atoms): 66 s on 16 vCPUs (AMD EPYC).", "HSE06-D3(BJ) single point of a molecule in the DFT code, with a search for lower electronic states (28 atoms): 56 s on 16 vCPUs (AMD EPYC).", "ωB97M-V single point of a molecule in the DFT code, with a search for lower electronic states (28 atoms): 111 s on 16 vCPUs (AMD EPYC).", "rev-vdW-DF2 single point of a molecule in the DFT code, with a search for lower electronic states (10 atoms): 29 s on 8 vCPUs (Intel Xeon).", "optB88-vdW single point of a molecule in the DFT code, with a search for lower electronic states (10 atoms): 52 s on 8 vCPUs (Intel Xeon).", "HSE06-D3(BJ) single point of a molecule in the DFT code, with a search for lower electronic states (10 atoms): 70 s on 8 vCPUs (Intel Xeon).", "ωB97M-V single point of a molecule in the DFT code, with a search for lower electronic states (10 atoms): 170 s on 8 vCPUs (Intel Xeon).", "rev-vdW-DF2 single point, with a search for lower electronic states, 2 runs (105 to 133 atoms): 39 to 45 s each on 16 vCPUs (AMD EPYC).", "optB88-vdW single point, with a search for lower electronic states, 2 runs (105 to 133 atoms): 45 to 102 s each on 16 vCPUs (AMD EPYC, Intel Xeon).", "HSE06-D3(BJ) single point, with a search for lower electronic states, 2 runs (105 to 133 atoms): 133 to 158 s each on 16 vCPUs (AMD EPYC).", "ωB97M-V single point, with a search for lower electronic states, 2 runs (105 to 133 atoms): 954 to 1,727 s each on 16 vCPUs (Intel Xeon).", "rev-vdW-DF2 single points on 6 structures in the DFT code, with a search for lower electronic states (133 atoms): 309 s on 16 vCPUs (AMD EPYC).", "optB88-vdW single points on 6 structures in the DFT code, with a search for lower electronic states (133 atoms): 328 s on 16 vCPUs (AMD EPYC).", "HSE06-D3(BJ) single points on 6 structures in the DFT code, with a search for lower electronic states (133 atoms): 1,095 s on 16 vCPUs (AMD EPYC).", "ωB97M-V single points on 6 structures in the DFT code, with a search for lower electronic states (133 atoms): 4,960 s on 16 vCPUs (AMD EPYC).", "r²SCAN+rVV10 force constants by finite differences in the DFT code, 15 runs (28 to 133 atoms): 109 to 1,998 s each on 16 vCPUs (AMD EPYC, Intel Xeon).", "r²SCAN+rVV10 force constants by finite differences in the DFT code (10 atoms): 1,175 s on 8 vCPUs (Intel Xeon)."]}